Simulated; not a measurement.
{"formula": "YNiSi3", "space_group": "Cmmm", "property": "sound speeds, the Debye temperature, and rough estimates of the thermal conductivity", "method": {"name": "Christoffel's equation for sound, starting from the crystal as relaxed in rev-vdW-DF2", "program": "VASP 6.6.1", "run_in": "rev-vdW-DF2", "by_quantity": ["Debye temperature, longitudinal speed of sound, transverse speed of sound: rev-vdW-DF2, from the elastic constants"], "in_general": "The elastic constants, from strained cells in the ground state's own method, give the speeds and the Debye temperature. Cahill's model gives the conductivity of a glass, and Slack's formula a rough one for the crystal, with no scattering calculated and the anharmonicity guessed from Poisson's ratio. In our test on 51 measured crystals, with r²SCAN's elastic constants, Slack's was typically off by a factor of 2.6, either way. The ground state's own program gives the stresses. Our own scripts fit the elastic constants to them, and apply the published formulas."}, "caution": "Some of these results are doubtful; see the notes after them.", "structure": {"cell": {"a": 3.929, "b": 20.965, "c": 3.948}, "sites": [["Y", "4i", 0, 0.1692, 0], ["Ni", "4j", 0, 0.3899, 0.5], ["Si", "4i", 0, 0.4438, 0], ["Si", "4j", 0, 0.0562, 0.5], ["Si", "4j", 0, 0.2822, 0.5]], "relaxed_in": "rev-vdW-DF2", "starting_structure": "a calculated one from the Materials Project"}, "values": {"longitudinal_sound_speed_of_a_polycrystal_in_km/s": 7.13, "shear_sound_speed_of_a_polycrystal_in_km/s": 4.3, "Debye_mean_of_the_sound_speeds_in_km/s": 4.74, "highest_sound_speed_in_any_direction_in_km/s": 8.0, "lowest_sound_speed_in_any_direction_in_km/s": 4.08, "acoustic_impedance_of_a_polycrystal_in_MRayl": 33.8, "Debye_temperature_from_the_elastic_constants_in_K": 557, "least_lattice_thermal_conductivity_at_300_K_by_Cahill's_model_in_W/(m_K)": 1.12, "lattice_thermal_conductivity_at_300_K_by_Slack's_formula_in_W/(m_K)": null}, "notes_on_the_results": {"notes": ["Sound, from the elastic constants by VASP's rev-vdW-DF2: in a polycrystal 7.13 km/s lengthwise and 4.30 in shear, from a bulk modulus of 124 GPa, a shear modulus of 87.5 GPa and a density of 4.74 g/cm³. Its acoustic impedance is 33.8 MRayl.", "The three waves' speeds in km/s are 7.06, 4.42 and 4.08 along a; 8.00, 4.42 and 4.21 along b; 6.65, 4.21 and 4.08 along c. Over all directions they range from 4.08 to 8.00.", "Debye temperature: 557 K, from a mean speed of 4.74 km/s, which is over the single crystal's directions and weights the slowest waves most.", "Cahill's model gives 1.12 W/(m K) at 300 K for the conductivity that its lattice would have as a glass, which is roughly the least that it could have.", "In rev-vdW-DF2 it is a metal, whose electrons carry and scatter heat, so Slack's estimate is left out.", "A strain moves atoms by up to 0.09 Å, so a constant may depend on the strain's size."]}, "run_times": {"this_calculation": ["The learned potential PET-OMat, finite-difference Hessian to precondition DFT's relaxation, 7 runs (10 atoms): 10 to 13 s each on 4 vCPUs (AMD EPYC), summing to 75 s.", "VASP, rev-vdW-DF2 relaxation in a fixed cell for the elastic constants, 7 runs (10 atoms, 15×15×15 k-mesh): from 54 min (4 steps) to 5.1 h (6 steps) on 16 vCPUs, summing to 17 h.", "VASP, rev-vdW-DF2 single point for the elastic constants (10 atoms, 15×15×15 k-mesh): 21 min on 16 vCPUs (AMD EPYC).", "Together these used 285 vCPU-hours."]}}